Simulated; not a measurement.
{"material": "Pm-3n W(100) on Pnma Co₂Si(100)", "family": "joints between two conductors", "design": {"substrate": "Co2Si", "film": "W Pm-3n", "fit": 1}, "method": "One abrupt interface between two stoichiometric slabs in vacuum, at 0 K, with the film strained to the substrate. Indices are on the axes of each space group's standard setting. Each crystal was relaxed beforehand in r²SCAN+rVV10 in VASP. The learned potential PET-MAD ranked its faces and endings, and with D3 chose the arrangement, and but for magnetic metals and some other magnets set the film's thinning and inner displacements and each slab's far face, which DFT holds as they are. r²SCAN+rVV10 in our DFT code (PAW, 480 eV, dipole correction) relaxed up to 6 Å on each side of the interface, and the same atoms of each slab alone, for up to three pairs of endings. The values are those of the pair with the highest work of separation less the cost of its two cuts, which is the potential's less what the bare slabs gain in DFT.", "check_against_measurements": {"summary": "The works were compared with published values for 30 pairs. The 6 pairs of solid elements, whose values rest on estimated surface energies, were 0.27 J/m² off (root mean square), but the 24 of a metal on a carbide, nitride or boride, mostly measured as liquid drops and then raised by 28% (the median by which the solid metals' calculated surface energies exceed their liquids' measured surface tensions), were 1.3 J/m² too high on average, and their differences hardly beat predicting none (1.15 against 1.26 J/m²). The work functions of 41 faces, nearly all of elements, were 0.31 eV off, and 0.11 eV too low on average. Works between other compounds, and the distance, are unchecked. About a fifth of the library was added after this comparison: most of its magnets, ordered alloys and semimetals, every crystal of over 24 atoms, and those with Pr, Nd or a noble gas.", "properties": {"work of separation": {"bar": "missed, with an error in a change of 1.18 J/m², against a bar of 0.45 and 1.44 for predicting no change", "least_change_taken_as_resolved": "1.45 J/m²"}, "contact potential": {"bar": "missed, with an error in a change of 0.41 eV, against a bar of 0.30 and 0.82 for predicting no change", "least_change_taken_as_resolved": "0.45 eV"}}}, "warnings": ["Co₂Si is taken to have no magnetic order, and so has no spin here, whether or not r²SCAN would give it a moment.", "Nothing tests how far the two crystals would react in time, or whether this interface could be grown. Other faces, endings or oxygen contents can give very different values."], "substrate": {"formula": "Co2Si", "space_group": "Pnma", "lattice_lengths_A": [4.798, 3.659, 6.982], "face": "(100)", "cells_in_the_ending": 1, "outer_planes_before_relaxing": "Co, Co at 0.4 Å, CoSi at 1.1 Å, CoSi at 1.7 Å", "on_the_relaxed_bare_face": "each element's outermost atom lies at a depth of 0.0 Å for Co and 0.8 Å for Si", "bare_work_function_eV": 4.06}, "film": {"formula": "W", "space_group": "Pm-3n", "lattice_lengths_A": [5.037, 5.037, 5.037], "face": "(100)", "cells_in_the_ending": 1, "outer_planes_before_relaxing": "W, W₃ at 1.3 Å, W at 2.5 Å", "note": "The lattice lengths are the unstrained crystal's, and the bare levels the strained film's.", "bare_work_function_eV": 4.4}, "fit": "2 cells of W(100) on 2 of Co₂Si(100), with [01-1] along [001], in 51.1 Å² and 100 atoms; the film is strained by +2.7% and −2.0% in the plane and −0.1% along its normal", "values": {"work_of_separation_J_per_m2": 5.77, "shortest_distance_across_A": 2.35, "contact_potential_eV": 0.34}, "standard_errors": {"work_of_separation_J_per_m2": 0.13, "contact_potential_eV": 0.35, "shortest_distance_across_A": 0.03}, "definitions": {"work_of_separation_J_per_m2": "The energy to part the interface into two relaxed slabs, with the film still strained.", "shortest_distance_across_A": "The shortest distance between an atom of the substrate and one of the film.", "contact_potential_eV": "The film's work function less the substrate's, on the bare faces that join.", "standard_errors": "Rough allowances for tied endings, a field in a slab, charge in r²SCAN's bands or a semimetal's gap on the k-mesh. They aren't statistical, and leave out the method's own error."}, "search": ["the learned potential PET-MAD, with D3's dispersion, relaxed 48 placings of 6 pairs of endings, and has a work of separation of 6.05 J/m² for this one", "Co₂Si ends, before relaxing and in one cell of its face, in Co, Co at 0.4 Å, CoSi at 1.1 Å, CoSi at 1.7 Å", "W ends, before relaxing and in one cell of its face, in W, W₃ at 1.3 Å, W at 2.5 Å"], "other_endings": ["in the same DFT with W ending in W₃, W at 1.3 Å, W₃ at 2.5 Å, which ranks 0.00 J/m² behind: contact potential +1.05 eV and work of separation 5.80 J/m², with a bare work function of 5.11 eV for W and W–Co nearest across (its joined cell's furthest atom, of Co, moved 0.46 Å)", "in the same DFT with Co₂Si ending in Co, CoSi at 0.7 Å, CoSi at 1.3 Å, Co at 2.0 Å and W ending in W₃, W at 1.3 Å, W₃ at 2.5 Å, which ranks 0.17 J/m² behind: contact potential +0.71 eV and work of separation 5.51 J/m², with a bare work function of 4.40 eV for Co₂Si, a bare work function of 5.11 eV for W and W–Co nearest across (its joined cell's furthest atom, of Co, moved 0.59 Å)", "another pair of endings ties with the first, in this ranking or in the potential's alone, so its values could have come first"], "bonding": "shortest distance across 2.35 Å (W–Co, the film's atom first); contacts within 1.17 times their covalent radii and 0.7 Å of both atoms' shortest: W–Co 37.2 per nm² at 2.35–2.97 Å, W–Si 13.7 per nm² at 2.63–3.17 Å", "structure": {"cell_A": [[0.0, 6.982, 0.0], [-7.319, 0.0, 0.0], [0.0, 0.0, 38.4]], "symbols": "Co Si Si Co Co Co Co Si Si Co Co Co Co Si Si Co Co Co Co Si Si Co Co Co Co Si Si Co Co Co Co Si Si Co Co Co Co Si Si Co Co Co Co Si Si Co Co Co Co Si Si Co Co Co Co Si Si Co Co Co W W W W W W W W W W W W W W W W W W W W W W W W W W W W W W W W W W W W W W W W", "substrate_atoms": 60, "positions_from_the_learned_potential_A": [[-2.75, 0.48, 7.69], [-2.74, 2.72, 7.82], [-0.92, 6.29, 8.28], [-0.91, 3.94, 8.43], [-0.92, 1.61, 8.93], [-2.75, 5.4, 9.28], [-2.74, 3.04, 10.04], [-2.74, 0.7, 10.04], [-0.91, 4.23, 10.64], [-0.92, 6.54, 10.68], [-0.91, 1.94, 11.35], [-2.74, 5.04, 11.71], [-2.75, 0.45, 12.33], [-2.74, 2.75, 12.48], [-0.91, 6.24, 12.96], [-0.91, 3.94, 13.09], [-0.9, 1.54, 13.72], [-2.74, 5.42, 14.11], [-2.75, 3.02, 14.78], [-2.73, 0.68, 14.67], [-0.92, 4.21, 15.36], [-0.91, 6.52, 15.5], [-0.85, 1.93, 16.11], [-2.71, 5.06, 16.62], [-2.77, 0.53, 16.86], [-2.74, 2.74, 17.15], [-0.87, 6.08, 17.83], [-0.74, 3.74, 17.69], [-1.2, 1.34, 18.54], [-2.82, 6.44, 18.88], [-6.41, 0.48, 7.69], [-6.4, 2.72, 7.82], [-4.58, 6.29, 8.28], [-4.57, 3.94, 8.43], [-4.57, 1.61, 8.93], [-6.4, 5.4, 9.28], [-6.4, 3.04, 10.04], [-6.4, 0.7, 10.04], [-4.57, 4.23, 10.64], [-4.58, 6.54, 10.68], [-4.57, 1.94, 11.35], [-6.4, 5.04, 11.71], [-6.4, 0.45, 12.33], [-6.4, 2.75, 12.48], [-4.57, 6.24, 12.96], [-4.57, 3.94, 13.09], [-4.59, 1.54, 13.73], [-6.41, 5.45, 14.09], [-6.4, 3.06, 14.72], [-6.41, 0.75, 14.82], [-4.55, 4.24, 15.37], [-4.6, 6.56, 15.44], [-4.68, 2.04, 16.17], [-6.36, 4.99, 16.47], [-6.46, 0.45, 17.09], [-6.28, 2.56, 18.01], [-4.66, 6.17, 17.66], [-4.45, 3.92, 18.08], [-4.31, 1.44, 18.55], [-6.37, 4.97, 18.87], [-4.24, 5.71, 30.71], [-6.99, 4.82, 30.59], [-5.14, 3.09, 30.59], [-6.07, 0.47, 29.74], [-0.59, 5.71, 28.26], [-5.15, 4.83, 28.27], [-3.34, 6.58, 28.27], [-6.08, 0.47, 27.1], [-4.25, 5.7, 25.8], [-7.0, 4.82, 25.79], [-5.15, 3.1, 25.79], [-6.06, 0.47, 24.56], [-0.61, 5.73, 23.38], [-5.14, 4.83, 23.28], [-3.35, 6.59, 23.25], [-6.06, 0.48, 22.04], [-4.31, 5.68, 20.63], [-7.02, 4.83, 21.09], [-5.14, 3.06, 20.67], [-6.28, 0.37, 19.54], [-0.58, 2.22, 30.71], [-3.33, 1.33, 30.59], [-1.48, 6.59, 30.59], [-2.41, 3.96, 29.74], [-4.25, 2.22, 28.26], [-1.49, 1.34, 28.27], [-7.0, 3.08, 28.27], [-2.42, 3.96, 27.1], [-0.59, 2.21, 25.8], [-3.34, 1.33, 25.79], [-1.49, 6.59, 25.79], [-2.44, 3.95, 24.53], [-4.26, 2.23, 23.26], [-1.51, 1.35, 23.29], [-7.0, 3.08, 23.32], [-2.46, 3.97, 21.97], [-0.56, 2.29, 20.73], [-3.3, 1.32, 20.8], [-1.46, 6.59, 20.89], [-2.33, 4.04, 19.4]], "relaxed_positions_A": [[-2.75, 0.48, 7.69], [-2.74, 2.72, 7.82], [-0.92, 6.29, 8.28], [-0.91, 3.94, 8.43], [-0.92, 1.61, 8.93], [-2.75, 5.4, 9.28], [-2.74, 3.04, 10.04], [-2.74, 0.7, 10.04], [-0.91, 4.23, 10.64], [-0.92, 6.54, 10.68], [-0.91, 1.94, 11.35], [-2.74, 5.04, 11.71], [-2.75, 0.45, 12.33], [-2.74, 2.75, 12.48], [-0.91, 6.24, 12.96], [-0.91, 3.94, 13.09], [-0.89, 1.52, 13.73], [-2.74, 5.39, 14.15], [-2.73, 2.99, 14.78], [-2.73, 0.67, 14.7], [-0.92, 4.18, 15.39], [-0.91, 6.49, 15.53], [-0.81, 1.95, 16.15], [-2.7, 5.06, 16.68], [-2.74, 0.53, 16.89], [-2.7, 2.73, 17.17], [-0.92, 6.07, 17.91], [-0.82, 3.77, 17.95], [-1.11, 1.31, 18.59], [-2.86, 6.58, 19.0], [-6.41, 0.48, 7.69], [-6.4, 2.72, 7.82], [-4.58, 6.29, 8.28], [-4.57, 3.94, 8.43], [-4.57, 1.61, 8.93], [-6.4, 5.4, 9.28], [-6.4, 3.04, 10.04], [-6.4, 0.7, 10.04], [-4.57, 4.23, 10.64], [-4.58, 6.54, 10.68], [-4.57, 1.94, 11.35], [-6.4, 5.04, 11.71], [-6.4, 0.45, 12.33], [-6.4, 2.75, 12.48], [-4.57, 6.24, 12.96], [-4.57, 3.94, 13.09], [-4.59, 1.52, 13.72], [-6.41, 5.44, 14.11], [-6.39, 3.02, 14.71], [-6.41, 0.72, 14.84], [-4.54, 4.2, 15.4], [-4.58, 6.51, 15.45], [-4.63, 1.96, 16.13], [-6.4, 4.91, 16.47], [-6.45, 0.35, 17.09], [-6.35, 2.55, 17.77], [-4.58, 6.18, 17.69], [-4.55, 3.84, 17.86], [-4.38, 1.51, 18.54], [-6.27, 5.15, 18.82], [-4.29, 5.8, 30.73], [-7.04, 4.91, 30.61], [-5.19, 3.18, 30.61], [-6.12, 0.56, 29.76], [-0.64, 5.8, 28.28], [-5.2, 4.92, 28.29], [-3.39, 6.67, 28.29], [-6.13, 0.56, 27.12], [-4.3, 5.79, 25.82], [-7.05, 4.91, 25.82], [-5.2, 3.19, 25.82], [-6.12, 0.57, 24.59], [-0.65, 5.81, 23.39], [-5.21, 4.93, 23.31], [-3.41, 6.68, 23.27], [-6.12, 0.58, 22.07], [-4.37, 5.79, 20.74], [-7.1, 4.91, 21.0], [-5.23, 3.16, 20.67], [-6.29, 0.48, 19.55], [-0.63, 2.31, 30.73], [-3.38, 1.42, 30.61], [-1.53, 6.68, 30.61], [-2.46, 4.05, 29.76], [-4.3, 2.31, 28.28], [-1.54, 1.43, 28.29], [-7.05, 3.17, 28.29], [-2.47, 4.05, 27.12], [-0.64, 2.3, 25.82], [-3.39, 1.42, 25.82], [-1.55, 6.68, 25.82], [-2.48, 4.05, 24.56], [-4.31, 2.32, 23.29], [-1.56, 1.45, 23.32], [-7.05, 3.17, 23.3], [-2.5, 4.07, 22.0], [-0.65, 2.37, 20.75], [-3.37, 1.45, 20.82], [-1.51, 6.71, 20.94], [-2.64, 4.12, 19.41]], "largest_force_eV_per_A": 0.065}, "notes_on_the_results": {"warnings": ["Co₂Si relaxed to a volume 6% under that of the measured structure from which it started."]}, "run_times": ["structure search with the learned potential PET-MAD and D3 (100 atoms): 241 s on 16 vCPUs (AMD EPYC).", "r²SCAN+rVV10 relaxation of a slab in our DFT code, 7 runs (40 to 100 atoms): 51 to 394 s each on 16 vCPUs (AMD EPYC, Intel Xeon).", "r²SCAN+rVV10 single point of a slab in our DFT code, 7 runs (40 to 100 atoms): 61 to 592 s each on 16 vCPUs (AMD EPYC, Intel Xeon)."]}